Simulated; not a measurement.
{"formula": "GaAlAs2", "space_group": "I-42d", "property": "refractive index and optical absorption", "method": {"name": "r²SCAN by independent particles, moved to HSE06's gap, without excitons, local fields, phonons or spin–orbit coupling", "program": "dft", "known_error": "In our tests on 54 crystals with direct gaps over 1.2 eV, it missed the refractive index measured below the gap by 3% on average, while Abbe numbers were about a quarter too high, and absorption near the edge was often only half the measured."}, "notes": ["The onsets share the error of HSE06's gap. In our tests on 150 semiconductors to which it gave 1 to 4 eV, HSE06 missed the measured gap by 0.3 eV on average, and was up to about 1 eV too narrow in ionic ones.", "The remaining notes are on the crystal's structure and ground state.", "The gap in r²SCAN is typically 20 to 30% too narrow, by our tests."], "caution": "Some of these results are doubtful; see the notes after them.", "values": {"refractive_index_at_long_wavelengths": 3.05, "electronic_permittivity": 9.28, "refractive_index_at_589_nm": 3.5, "birefringence_at_long_wavelengths": 0.004, "birefringence_at_589_nm": 0.006, "abbe_number": null, "onset_of_direct_absorption_at_1_per_μm_eV": 2.13, "onset_above_band_gap_eV": 0.06, "onset_of_direct_absorption_at_10_per_μm_eV": 2.99, "direct_absorption_at_589_nm_per_μm": 0.55, "efficiency_of_an_ideal_solar_cell_0.5_μm_thick_by_direct_absorption_percent": 18.7}, "structure": {"cell": {"a": 5.672, "c": 11.349}, "sites": [["Ga", "4a", 0, 0, 0], ["Al", "4b", 0, 0, 0.5], ["As", "8d", 0.2501, 0.25, 0.125]], "relaxed_in": "r²SCAN", "starting_structure": "a calculated one from the Alexandria database"}, "ground_state": {"method": "r²SCAN", "program": "dft", "energy_above_hull_meV_per_atom": 4, "magnetic_order": "none"}, "notes_on_the_results": {"notes": ["Every transition is moved up by 0.28 eV, which makes the least direct gap 2.08 eV, as in HSE06. That is also its band gap.", "The transition across r²SCAN's least direct gap, at Γ, is allowed: its Kane energy 2|p|²/m is 8.70 eV, as a mean over polarisations. Several states lie at each end, and the Kane energy is summed over those at one end.", "The polarisations' onsets lie close together: their spread, from where one reaches 1 per μm to where all do, is 0.01 eV.", "Up to 9 eV, the mean ε₂, smoothed, has peaks of 29 at 4.8 eV and 13 at 6.2 eV.", "Light of 589 nm lies above the direct gap, so the index there is the real part of a complex one, which we haven't tested and which can change fast with the wavelength. The mean index rises by 0.3590 from 656 to 486 nm, for an Abbe number of 7.0, which doesn't count, since the crystal absorbs at or near those wavelengths.", "Sunlight (AM1.5G) offers 12.9 mA/cm² above the band gap of 2.08 eV, of which a film 500 nm thick on a mirror, with no reflection at its front, absorbs 11.5. With only the radiative loss of a perfect absorber with that gap, a film's efficiency would be 18.7%.", "Spin–orbit coupling, which is left out, narrows the band gap by 0.09 eV, and may move the onsets by as much."]}, "run_times": {"this_property": ["HSE06 single point with band energies (8 atoms, 75 k-points, bands at 3 k-points): 22 s on 16 vCPUs (AMD EPYC).", "r²SCAN single point with independent-particle optics, 2 runs (8 atoms, 5×5×5 k-mesh): 9 s (1 k-point for the optics, 15 empty bands) and 56 s (35 empty bands) on 4 vCPUs (AMD EPYC).", "Together these used 10 vCPU-minutes."]}}